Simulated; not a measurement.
{"formula": "Eu2O2S", "space_group": "P-3m1", "property": "Mössbauer parameters", "of": {"nucleus": "151Eu"}, "method": {"name": "r²SCAN", "program": "dft", "known_error": "In our tests its isomer shifts missed 26 measured ones by 1.3 mm/s on average, of a range of 14."}, "notes": ["The parameters are for atoms at rest. Velocities are for the γ ray of 21.54 keV. The coupling is eQVzz, for the ground level's tabulated quadrupole moment Q of +903 mb (Stone, IAEA, INDC(NDS)-0833, 2021).", "The isomer shift is against EuF₃, from the density at the nucleus by a straight line that is fitted to the measured shifts of 26 sites. It spreads the shifts of Eu(II) about half as widely again as they are measured. For Eu(III) it has held only in oxides and a fluoride. Beside Cl and Br, r²SCAN left that ion partly divalent, and its shift 4 mm/s too low. We haven't compared this nucleus's calculated couplings with measured ones.", "Spin–orbit coupling is left out, which can move the gradients at and beside Eu. In our tests it moved some heavy elements' by next to nothing, and Bi's in Bi₂Se₃ by over half.", "The gradients are those of the magnetic state, whose order, uneven filling of the orbitals or slight distortion can give a site a gradient or an asymmetry that the structure's symmetry forbids.", "In a metal, Eu that is really trivalent or of intermediate valence can come out too nearly divalent, with a shift that is several mm/s too low.", "The remaining notes are on the crystal's structure and ground state.", "r²SCAN can make the volume of a compound of divalent Eu 5% too small. It also binds trivalent Eu too weakly, by about 0.6 eV for each Eu atom beyond its usual error, in our test against measurement.", "r²SCAN can choose the wrong magnetic order in a metal."], "caution": "The crystal's structure or ground state is in some doubt; see the notes after the results.", "values": {"sites": {"Eu": {"isomer_shift_mm_per_s": 0.6, "quadrupole_coupling_mm_per_s": null}}}, "structure": {"cell": {"a": 3.886, "c": 6.721}, "sites": [["Eu", "2d", "1/3", "2/3", 0.2817], ["O", "2d", "1/3", "2/3", 0.6293], ["S", "1a", 0, 0, 0]], "relaxed_in": "r²SCAN", "starting_structure": "a calculated one from the Materials Project"}, "ground_state": {"method": "r²SCAN", "program": "dft", "energy_above_hull_meV_per_atom": 0, "magnetic_order": "ferromagnetic"}, "notes_on_the_results": {"notes": ["At Eu the calculation gives a quadrupole coupling eQVzz of +5.06 mm/s, from Vzz = +4.03 along c (towards a neighbouring O) and η = 0, with Vzz in 10²¹ V/m².", "No quadrupole coupling is given as a value, since the f shell isn't half full, and this calculation can't be relied on for which of its orbitals are filled.", "No hyperfine field is given, since in our tests at Eu and Gd its contact part was 3 to 8 times the whole measured field.", "The remaining notes are on the crystal's structure and ground state.", "Its Eu has a moment of about 6 μB, which marks it as trivalent, or nearly so. The real trivalent ion has no moment in its ground state, since its orbital moment, which is left out here, cancels its spin. r²SCAN also puts its one empty majority-spin 4f level at or just above the Fermi level, which closes any real gap or makes it far too narrow.", "r²SCAN puts europium's filled 4f states too high, which often closes a gap, and then makes its magnetic order unreliable. In that functional the crystal's electrons nearly fill whole bands, so the real one may well be a semiconductor."]}, "run_times": {"this_property": ["r²SCAN single point with electric field gradients, 2 runs (5 atoms, spin-polarised): 35 s (2,560 k-points) and 44 s (5,184 k-points) on 16 vCPUs (AMD EPYC)."]}}